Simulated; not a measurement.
{"formula": "ScTi2V", "space_group": "P4/mmm", "property": "optical response and colour of a metal", "method": {"name": "r²SCAN", "program": "dft", "known_error": "In our tests on 21 metals, its reflectance near 633 nm missed the measured one by 4 percentage points in the median, but by 19 to 28 in copper, TiN and AuAl₂, and in an earlier test by 38 in VN."}, "notes": ["The spectrum is that of independent particles, without local fields or spin–orbit coupling. The free electrons' damping isn't calculated, but taken as 0.1 eV. The transitions between bands are smeared by 0.1 eV, and their lifetimes, which would smooth peaks and dips, are left out.", "A reflectance is a flat surface's at normal incidence, and the colour is that of its mirror reflection in daylight. They and ε are means over polarisations. The film is free-standing and has that mean ε, and the sunlight is AM1.5G. The sphere is far smaller than the wavelength, and a value for a range is a mean over photon energy. The dip is the lowest clear local minimum from 390 to 750 nm, and its place is only rough.", "These are the figures of the magnetic order that is given, and can change much with that order. The plasma energy and colour can be far off if the moments are false.", "The lowest plasmon is taken as the first energy at which ε₁ rises through zero with an ε₂ under 2, or under 5 if that zero is sharp. The strongest peak of energy loss can lie far higher. Over 8 eV ε₁ often grazes zero, so the plasmon can be many eV wide, and another zero could have counted. Its energy hasn't been tested against measurement.", "The remaining notes are on the crystal's structure and ground state.", "r²SCAN can give a metal moments that are too large, or that the real one lacks, and can choose the wrong order."], "caution": "The crystal's structure or ground state is in some doubt; see the notes after the results.", "structure": {"cell": {"a": 3.292, "c": 6.88}, "sites": [["Sc", "1a", 0, 0, 0], ["Ti", "2h", 0.5, 0.5, 0.2994], ["V", "1b", 0, 0, 0.5]], "relaxed_in": "r²SCAN", "starting_structure": "a calculated one from the Alexandria database"}, "values": {"unscreened_plasma_energy_of_free_electrons_eV": 2.91, "least_unscreened_plasma_energy_over_polarisations_eV": 2.83, "polarisation_of_plasmon_and_onset": "none, as they are those of the mean ε", "lowest_plasmon_eV": 8.35, "interband_onset_eV": null, "reflectance_percent": {"450 nm": 50, "550 nm": 49, "633 nm": 49, "650 nm": 49}, "permittivity_at_633_nm": {"ε1": 6.8, "ε2": 20}, "dip_in_reflectance": {"wavelength_nm": 520, "reflectance_percent": 48}, "interband_ε2": {"0.5 eV": 23, "0.75 eV": 30, "1 eV": 36, "1.25 eV": 30, "1.5 eV": 20, "2 eV": 20, "3 eV": 19, "5 eV": 6.5}, "colour_CIELAB": {"L*": 76, "a*": 1, "b*": -1, "C*": 1}, "sunlight_absorbed_by_an_opaque_piece_percent": 47, "daylight_through_a_10_nm_film_percent": 23, "width_of_hyperbolic_range_eV": 0.0, "absorption_of_a_small_sphere_in_water_um2_per_um3": {"400 to 700 nm": 12, "700 to 1350 nm": 5.1}, "mean_interband_ε2_from_800_to_2500_nm": 29}, "ground_state": {"method": "r²SCAN", "program": "dft", "energy_above_hull_meV_per_atom": 87, "magnetic_order": "ferrimagnetic", "kind_of_order_is_decided_in_this_method": false}, "notes_on_the_results": {"notes": ["The free electrons' plasma energy is 2.91 eV (3.0 across c and 2.8 along c). The mean ε₁ first rises through zero at 0.45 eV, but with an ε₂ of 31 that is too damped to count as a plasmon. The lowest zero that is sharp, or has little loss, is the plasmon at 8.35 eV.", "Up to 8 eV, the mean ε₂ of the transitions between bands has local peaks of 36 at 1.0 eV and 4.3 at 6.8 eV. It is already over 1 at 0.3 eV, the lowest energy that is looked at, so no onset is given. A clear window, in which it stays under 1 just above the plasmon, is looked for only where the plasmon lies under 5 eV.", "The absorption of a small sphere of it in water has no strong, clear peak between 0.5 and 5 eV, but rises to 76 μm² per μm³ by 5 eV. The sphere's plasmon needs ε₁ near −3.5 and a small ε₂.", "From 3.14 eV to 3.40 eV, ε₁ is negative for one polarisation and positive for another, and that is the widest of several such stretches. But to count as hyperbolic it has to be larger in size than ε₂ in both, and no such range is 0.05 eV wide. Within that stretch it comes nearest at 3.28 eV, where ε is 0.83 + 18i across c and −1.0 + 16i along c.", "The remaining notes are on the crystal's structure and ground state.", "The magnetic order is undecided, since the lowest states are too close to rank with confidence."]}, "run_times": {"this_property": ["r²SCAN single point with independent-particle optics (4 atoms, 2,904 k-points, 726-point k-mesh for the optics, 69 bands, k·p interpolation between the k-points, spin-polarised): 80 s on 4 vCPUs (AMD EPYC)."]}}